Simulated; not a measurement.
{"series": "Permittivity and gap: rutile TiO₂ with 1 Si for Ti in 8 formula units, as a (001) film under biaxial strain", "what_changes": "the strain", "about": "These values are gathered from the members' own records, and the series may have further members that aren't given here. A pair of members is compared in the methods that have both. The methods disagree on it if two put it in opposite orders, each by more than any stated margin, and it's otherwise too close to tell if one is within that margin. Signs are counted likewise. A percentage is null where the mean size is within the margin. Agreement between methods doesn't show that they're right.", "quantities": [{"quantity": "1000 over the static permittivity normal to the film", "methods_and_checks": ["DFT in VASP at 0 K, in small ordered cells, from structures that the learned potential PET-MAD proposed. Each functional has its own relaxations. A ferroelectric cell's permittivity is that of one frozen domain. So a dopant or strain that makes it more polar can lower it here, and yet raise it at room temperature, by bringing the Curie point nearer. No such permittivity has a check against measurements. Of the checks against measurements that bear on such cells, r²SCAN+rVV10 passed 1 and missed 4, as the members' records say. It missed the check of changes with doping and alloying. A doped cell is one arrangement in one shape of cell, either of which can decide the sign of a change. Undoped rutile TiO₂ is much too soft here. Its permittivity in r²SCAN+rVV10 is about 270 along a and 440 along c, against a measured 90 and 167 at room temperature, and 115 and 251 at 4 K (Samara and Peercy). So it probably turns polar too readily with strain or dopants. In PBEsol even the stress-free crystal distorts, by its vibration at (½, ½, ¼), which the real one doesn't."], "members": [{"member": "−2%", "r²SCAN+rVV10": 9.6, "PBEsol": 8.1, "LDA": 9.7}, {"member": "0%", "r²SCAN+rVV10": 8.4, "PBEsol": 6.7, "LDA": 8.2}, {"member": "+2%", "note": "By formal charges, its ions' shifts give a polarisation in µC/cm² of 6 in r²SCAN+rVV10, 5 in PBEsol and 2 in the LDA. Its own record lists a doubt.", "r²SCAN+rVV10": 10.6, "PBEsol": 8.5, "LDA": 6.9}], "agreement": {"margin": 0.3, "all methods": {"on_each_member's_sign": {"agree": 3, "disagree": 0}, "on_each_pair's_order": {"agree": 1, "disagree": 2}}, "PBEsol against r²SCAN+rVV10": {"on_each_member's_sign": {"agree": 3, "disagree": 0}, "on_each_pair's_order": {"agree": 3, "disagree": 0}, "mean_difference": -1.77, "mean_absolute_difference_as_percent_of_the_mean_size": 18.5, "mean_absolute_difference_in_changes_between_members_as_percent_of_their_mean_size": 27.3}, "LDA against r²SCAN+rVV10": {"on_each_member's_sign": {"agree": 3, "disagree": 0}, "on_each_pair's_order": {"agree": 1, "disagree": 2}, "mean_difference": -1.27, "mean_absolute_difference_as_percent_of_the_mean_size": 14.0, "mean_absolute_difference_in_changes_between_members_as_percent_of_their_mean_size": 172.7}}}, {"quantity": "1000 over the mean static permittivity", "methods_and_checks": ["DFT in VASP at 0 K, in small ordered cells, from structures that the learned potential PET-MAD proposed. Each functional has its own relaxations. A ferroelectric cell's permittivity is that of one frozen domain. So a dopant or strain that makes it more polar can lower it here, and yet raise it at room temperature, by bringing the Curie point nearer. No such permittivity has a check against measurements. Of the checks against measurements that bear on such cells, r²SCAN+rVV10 passed 1 and missed 4, as the members' records say. It missed the check of changes with doping and alloying. A doped cell is one arrangement in one shape of cell, either of which can decide the sign of a change. Undoped rutile TiO₂ is much too soft here. Its permittivity in r²SCAN+rVV10 is about 270 along a and 440 along c, against a measured 90 and 167 at room temperature, and 115 and 251 at 4 K (Samara and Peercy). So it probably turns polar too readily with strain or dopants. In PBEsol even the stress-free crystal distorts, by its vibration at (½, ½, ¼), which the real one doesn't."], "members": [{"member": "−2%", "r²SCAN+rVV10": 11.1, "PBEsol": 10.3, "LDA": 11.5}, {"member": "0%", "r²SCAN+rVV10": 10.4, "PBEsol": 9.2, "LDA": 10.6}, {"member": "+2%", "note": "By formal charges, its ions' shifts give a polarisation in µC/cm² of 6 in r²SCAN+rVV10, 5 in PBEsol and 2 in the LDA. Its own record lists a doubt.", "r²SCAN+rVV10": 11.2, "PBEsol": 9.5, "LDA": 7.7}], "agreement": {"margin": 0.4, "all methods": {"on_each_member's_sign": {"agree": 3, "disagree": 0}, "on_each_pair's_order": {"agree": 1, "disagree": 1, "too_close_to_tell": 1}}, "PBEsol against r²SCAN+rVV10": {"on_each_member's_sign": {"agree": 3, "disagree": 0}, "on_each_pair's_order": {"agree": 1, "disagree": 0, "too_close_to_tell": 2}, "mean_difference": -1.23, "mean_absolute_difference_as_percent_of_the_mean_size": 11.3, "mean_absolute_difference_in_changes_between_members_as_percent_of_their_mean_size": 112.5}, "LDA against r²SCAN+rVV10": {"on_each_member's_sign": {"agree": 3, "disagree": 0}, "on_each_pair's_order": {"agree": 1, "disagree": 1, "too_close_to_tell": 1}, "mean_difference": -0.967, "mean_absolute_difference_as_percent_of_the_mean_size": 12.5, "mean_absolute_difference_in_changes_between_members_as_percent_of_their_mean_size": 487.5}}}, {"quantity": "the permittivity between fields of ±1 MV/cm normal to the film", "methods_and_checks": ["DFT in VASP at 0 K, in small ordered cells, from structures that the learned potential PET-MAD proposed. Each functional has its own relaxations. Of the checks against measurements that bear on such cells, r²SCAN+rVV10 passed none and missed 1, as the members' records say. A doped cell is one arrangement in one shape of cell, either of which can decide the sign of a change."], "members": [{"member": "−2%", "r²SCAN+rVV10": 102.0, "PBEsol": 119.0, "LDA": 101.0}, {"member": "0%", "r²SCAN+rVV10": 115.0, "PBEsol": 137.0, "LDA": 118.0}, {"member": "+2%", "note": "Its own record lists a doubt.", "r²SCAN+rVV10": 93.9, "PBEsol": 116.0, "LDA": 140.0}], "agreement": {"margin": 3.4, "all methods": {"on_each_member's_sign": {"agree": 3, "disagree": 0}, "on_each_pair's_order": {"agree": 1, "disagree": 2}}, "PBEsol against r²SCAN+rVV10": {"on_each_member's_sign": {"agree": 3, "disagree": 0}, "on_each_pair's_order": {"agree": 2, "disagree": 0, "too_close_to_tell": 1}, "mean_difference": 20.4, "mean_absolute_difference_as_percent_of_the_mean_size": 19.7, "mean_absolute_difference_in_changes_between_members_as_percent_of_their_mean_size": 24.2}, "LDA against r²SCAN+rVV10": {"on_each_member's_sign": {"agree": 3, "disagree": 0}, "on_each_pair's_order": {"agree": 1, "disagree": 2}, "mean_difference": 16.0, "mean_absolute_difference_as_percent_of_the_mean_size": 16.1, "mean_absolute_difference_in_changes_between_members_as_percent_of_their_mean_size": 223.2}}}, {"quantity": "the gap, in eV", "methods_and_checks": ["DFT in VASP at 0 K, in small ordered cells, from structures that the learned potential PET-MAD proposed. Each functional has its own relaxations, but for the hybrids and any G₀W₀, which are on the r²SCAN+rVV10 structures. Of the checks against measurements that bear on such cells, HSE06 passed 1 and missed none, as the members' records say. A doped cell is one arrangement in one shape of cell, either of which can decide the sign of a change."], "members": [{"member": "−2%", "r²SCAN+rVV10": 2.23, "PBEsol": 1.87, "LDA": 1.84, "HSE06": 3.44, "dielectric-dependent hybrid": 3.11}, {"member": "0%", "r²SCAN+rVV10": 2.22, "PBEsol": 1.86, "LDA": 1.81, "HSE06": 3.43, "dielectric-dependent hybrid": 3.14}, {"member": "+2%", "note": "Its own record lists a doubt.", "r²SCAN+rVV10": 2.35, "PBEsol": 2.0, "LDA": 1.87, "HSE06": 3.55, "dielectric-dependent hybrid": 3.33}], "agreement": {"margin": 0.02, "all methods": {"on_each_member's_sign": {"agree": 3, "disagree": 0}, "on_each_pair's_order": {"agree": 2, "disagree": 1}}, "PBEsol against r²SCAN+rVV10": {"on_each_member's_sign": {"agree": 3, "disagree": 0}, "on_each_pair's_order": {"agree": 2, "disagree": 0, "too_close_to_tell": 1}, "mean_difference": -0.357, "mean_absolute_difference_as_percent_of_the_mean_size": 15.7, "mean_absolute_difference_in_changes_between_members_as_percent_of_their_mean_size": 7.7}, "LDA against r²SCAN+rVV10": {"on_each_member's_sign": {"agree": 3, "disagree": 0}, "on_each_pair's_order": {"agree": 2, "disagree": 0, "too_close_to_tell": 1}, "mean_difference": -0.427, "mean_absolute_difference_as_percent_of_the_mean_size": 18.8, "mean_absolute_difference_in_changes_between_members_as_percent_of_their_mean_size": 69.2}, "HSE06 against r²SCAN+rVV10": {"on_each_member's_sign": {"agree": 3, "disagree": 0}, "on_each_pair's_order": {"agree": 2, "disagree": 0, "too_close_to_tell": 1}, "mean_difference": 1.21, "mean_absolute_difference_as_percent_of_the_mean_size": 53.2, "mean_absolute_difference_in_changes_between_members_as_percent_of_their_mean_size": 7.7}, "dielectric-dependent hybrid against r²SCAN+rVV10": {"on_each_member's_sign": {"agree": 3, "disagree": 0}, "on_each_pair's_order": {"agree": 2, "disagree": 0, "too_close_to_tell": 1}, "mean_difference": 0.927, "mean_absolute_difference_as_percent_of_the_mean_size": 40.9, "mean_absolute_difference_in_changes_between_members_as_percent_of_their_mean_size": 76.9}}}]}